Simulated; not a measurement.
{"formula": "V8Os", "space_group": "I4/mmm", "property": "electric field gradients and quadrupole couplings", "method": {"name": "r²SCAN", "program": "dft", "known_error": "These runs use's own PAW data, which differ from the ground state's."}, "notes": ["The gradients are for atoms at rest. Vzz is the tensor's principal value of largest size. A coupling is the size of eQVzz/h, for the isotope's tabulated quadrupole moment Q (Stone, IAEA, INDC(NDS)-0833, 2021). A site's number counts its element's sites in the structure's order.", "Spin–orbit coupling is left out, which can move the gradients at and beside Os. In our tests it moved some heavy elements' by next to nothing, and Bi's in Bi₂Se₃ by over half.", "We haven't compared a gradient at Os with measurement, so the known error doesn't cover it."], "caution": "Some of these results are doubtful; see the notes after them.", "values": {"sites": {"V1": {"Vzz_1e21_V_per_m2": -1.05, "asymmetry": 0.8, "isotope": "51V", "quadrupole_coupling_size_MHz": 1.32, "highest_NQR_line_MHz": 0.263}, "V2": {"Vzz_1e21_V_per_m2": -0.56, "asymmetry": 0.74, "isotope": "51V", "quadrupole_coupling_size_MHz": 0.705, "highest_NQR_line_MHz": 0.142}, "Os": {"Vzz_1e21_V_per_m2": 9.13, "asymmetry": 0.0, "Vzz_axis": "along c", "isotope": "189Os", "quadrupole_coupling_size_MHz": 190, "highest_NQR_line_MHz": 95.0}}}, "structure": {"cell": {"a": 8.971, "c": 2.965}, "sites": [["V", "8h", 0.3327, 0.3327, 0], ["V", "8i", 0.3355, 0, 0], ["Os", "2a", 0, 0, 0]], "relaxed_in": "r²SCAN", "starting_structure": "a calculated one from the Open Quantum Materials Database"}, "ground_state": {"method": "r²SCAN", "program": "dft", "energy_above_hull_meV_per_atom": null, "magnetic_order": "none"}, "notes_on_the_results": {"notes": ["By Löwdin's projections in the DFT code, Os's d orbitals hold 7.04 electrons, and dxy + dx²−y² − (dxz + dyz)/2 − dz² is +0.06, with z along the axis of Vzz. These counts move charge from anions to cations, so they compare only between sites with like neighbours, and to about 0.03 electron. A positive imbalance makes Vzz more positive, but uneven p orbitals, which aren't counted, often outweigh it.", "At V1 and V2, a coarser mesh of k-points may change the gradient by up to a quarter, or by 0.04 × 10²¹ V/m² where it is small.", "Where the asymmetry is near 1, Vzz's sign and axis say little.", "The remaining notes are on the crystal's structure and ground state.", "We don't give the energy above the hull, which is in doubt."]}, "run_times": {"this_property": ["r²SCAN single point with electric field gradients (9 atoms, 3,645 k-points): 67 s on 4 vCPUs (Intel Xeon).", "r²SCAN single point with electric field gradients on a coarser k-mesh as a check (9 atoms, 1,500 k-points): 23 s on 4 vCPUs (Intel Xeon).", "r²SCAN single point (9 atoms, 768 k-points): 12 s on 4 vCPUs (AMD EPYC).", "Together these used 6.8 vCPU-minutes."]}}